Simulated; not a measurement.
{"formula": "BaRhO3", "space_group": "P6_3/mmc", "property": "plasma frequency and Fermi velocity", "method": {"name": "r²SCAN", "program": "The DFT code and BoltzTraP2 26.3.1", "known_error": "In our tests on 28 metals, its plasma frequencies missed the measured ones by 13% in the median and were mostly too high, most of all in the magnets Fe and FeSn, at 1.7 and 2.6 times the measured."}, "notes": ["BoltzTraP2 interpolated the bands from 76 irreducible k-points. The sums over the Fermi surface are at 300 K, without spin–orbit coupling. The plasma frequency is Drude's, unscreened. All electrons are taken to have one mean free path λ, which isn't calculated. Correlations that make electrons heavier are left out.", "These are the figures of the magnetic order that is given, and can change much with that order.", "The remaining notes are on the crystal's structure and ground state.", "A real form can lie above another if it is made at high pressure or temperature. DFT can also misrank two forms, as r²SCAN puts rutile above anatase, and hcp Co above bcc.", "Without a U, r²SCAN can turn an insulating oxide or halide with moments into a metal.", "r²SCAN can give a metal moments that are too large, or that the real one lacks, and can choose the wrong order."], "caution": "The crystal's structure or ground state is in some doubt; see the notes after the results.", "structure": {"cell": {"a": 5.747, "c": 9.636}, "sites": [["Ba", "2a", 0, 0, 0], ["Ba", "2c", "1/3", "2/3", 0.25], ["Rh", "4f", "1/3", "2/3", 0.6138], ["O", "6g", 0.5, 0, 0], ["O", "6h", 0.8177, 0.6354, 0.25]], "relaxed_in": "r²SCAN", "starting_structure": "a measured one from the Crystallography Open Database"}, "values": {"plasma_frequency_eV": 1.4, "rms_fermi_velocity_1e5_m_per_s": 1.47, "resistivity_times_mean_free_path_1e-16_ohm_m2": 41.4, "lowest_plasma_frequency_eV": 1.1, "highest_plasma_frequency_eV": 1.86, "resistivity_times_mean_free_path_along_best_axis_1e-16_ohm_m2": 25.8, "resistivity_times_mean_free_path_along_worst_axis_1e-16_ohm_m2": 59.1, "spin_polarisation_of_current_percent": -100}, "ground_state": {"method": "r²SCAN", "program": "dft", "energy_above_hull_meV_per_atom": 15, "magnetic_order": "ferromagnetic"}, "notes_on_the_results": {"notes": ["The plasma frequency is 1.10 eV in the ab plane and 1.86 along c, with a root mean square of 1.40.", "The resistivity times λ is 59.1 × 10⁻¹⁶ Ω m² in the ab plane and 25.8 along c, with a harmonic mean of 41.4.", "The mean plasma frequency is 0.04 eV for the majority spin and 1.40 eV for the minority spin, which add in squares. In these sums the two spins have 0.00 and 0.48 states per eV and atom. With one relaxation time, the current's spin polarisation is 100%, in favour of the minority spin.", "The remaining notes are on the crystal's structure and ground state.", "The crystal lies 15 meV per atom above another structure of this formula, one from our own calculations in space group Pnma.", "The Rh ions lie on a symmetry axis and, by a rough count from the net moment, may have their d level partly filled. Uniform strains that split it led to no clearly lower state, but no run started from a Jahn–Teller distortion that alternates from ion to ion. So r²SCAN could have missed a gap that needs such a distortion, or an order of the orbitals or charges.", "The ground state leaves out spin–orbit coupling, which is strong on Rh, and can change or remove the moments, and with them the order and any gap."]}, "run_times": {"this_property": ["r²SCAN single point with band energies, 3 runs (20 atoms, 500 k-points, spin-polarised): from 20 s (bands at 30 k-points) to 58 s (bands at 320 k-points) on 16 vCPUs (AMD EPYC), summing to 1.7 min.", "BoltzTraP2, band interpolation and Boltzmann transport, 2 runs (20 atoms, 13 bands): 4 s (30 irreducible k-points) and 5 s (76 irreducible k-points) on 4 vCPUs (AMD EPYC).", "Together these used 27 vCPU-minutes."]}}